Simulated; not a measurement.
{"formula": "C11H12O5", "space_group": "P-1", "property": "spin–orbit splittings at the band edges", "method": {"name": "r²SCAN with spin–orbit coupling", "program": "dft", "known_error": "In our tests on 11 semiconductors with no atom heavier than tellurium, r²SCAN's split-off energies were typically 5% under the measured ones (in Carrier and Wei, arXiv:cond-mat/0403409), while its gaps are usually too narrow, and its spin splittings have had only one test against measurement (Sakano et al., arXiv:1205.3005)."}, "notes": ["The bands, and so the gap, were made self-consistent with spin–orbit coupling, with no atom moved.", "The crystal has an inversion, which with time reversal keeps every level twofold, so no band's spins are split.", "Coordinates of k are in the reciprocal axes of the conventional cell.", "The remaining notes are on the crystal's structure and ground state.", "In a crystal of molecules, the gap in r²SCAN+rVV10 was typically 35 to 45% narrower than by G₀W₀ in our tests."], "values": {"r²SCAN_gap_without_the_coupling_eV": 4.0, "r²SCAN_gap_with_the_coupling_eV": 4.0, "valence_top_at": "zone-boundary point k = (0, 0, 0.5)", "conduction_bottom_at": "Γ", "valence_spin_splitting_meV": 0, "valence_spin_splitting_coefficient_α_eV_Å": 0, "conduction_spin_splitting_meV": 0, "conduction_spin_splitting_coefficient_α_eV_Å": 0}, "structure": {"cell": {"a": 6.064, "b": 7.391, "c": 10.748, "alpha": 90.51, "beta": 98.35, "gamma": 92.58}, "sites": [["C", "2i", 0.0131, 0.1063, 0.3617], ["C", "2i", 0.0544, 0.7134, 0.5903], ["C", "2i", 0.0624, 0.1748, 0.7659], ["C", "2i", 0.1418, 0.9873, 0.7498], ["C", "2i", 0.1613, 0.8726, 0.8716], ["C", "2i", 0.204, 0.6541, 0.1575], ["C", "2i", 0.3076, 0.6842, 0.6015], ["C", "2i", 0.3124, 0.7233, 0.8406], ["C", "2i", 0.3784, 0.9829, 0.7146], ["C", "2i", 0.4081, 0.7798, 0.7212], ["C", "2i", 0.4441, 0.287, 0.1049], ["H", "2i", 0.0011, 0.8208, 0.8937], ["H", "2i", 0.0293, 0.3048, 0.506], ["H", "2i", 0.0196, 0.389, 0.3527], ["H", "2i", 0.0833, 0.5586, 0.1039], ["H", "2i", 0.2384, 0.9594, 0.9502], ["H", "2i", 0.2348, 0.5865, 0.8342], ["H", "2i", 0.2564, 0.6015, 0.2509], ["H", "2i", 0.3352, 0.5393, 0.6057], ["H", "2i", 0.3476, 0.6786, 0.109], ["H", "2i", 0.3757, 0.7424, 0.5213], ["H", "2i", 0.3934, 0.0392, 0.6228], ["H", "2i", 0.4965, 0.0554, 0.7862], ["O", "2i", 0.1066, 0.8264, 0.1676], ["O", "2i", 0.1375, 0.3096, 0.7207], ["O", "2i", 0.181, 0.0364, 0.4098], ["O", "2i", 0.3335, 0.306, 0.0043], ["O", "2i", 0.3654, 0.2675, 0.2172]], "relaxed_in": "r²SCAN+rVV10", "starting_structure": "a measured one from the Crystallography Open Database"}, "ground_state": {"method": "r²SCAN+rVV10", "program": "dft", "energy_above_hull_meV_per_atom": 231, "magnetic_order": "none"}, "notes_on_the_results": {"notes": ["Without the coupling, neither edge is a threefold level that lies clear of the other bands, so no split-off energy is given."]}, "run_times": {"this_property": ["r²SCAN single point, 2 runs (56 atoms): 11 s (24 k-points) and 22 s (90 k-points) on 16 vCPUs (Intel Xeon).", "r²SCAN single point with band energies, 2 runs (56 atoms, 24 k-points): 18 s (bands at 14 k-points) and 19 s (bands at 81 k-points) on 16 vCPUs (Intel Xeon).", "r²SCAN+SOC single point with band energies (56 atoms, 24 k-points, with a search for the band edges over many further k-points): 29 s on 16 vCPUs (Intel Xeon).", "Together these used 26 vCPU-minutes."]}}